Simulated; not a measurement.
{"formula": "Ti3B2", "space_group": "P4/mbm", "property": "surface energy and work function", "of": {"face": "(1 1 0)", "termination": "half a plane of Ti, with Ti at 0.61 Å beneath it as cut"}, "method": {"name": "r²SCAN on a slab", "program": "dft", "known_error": "In our r²SCAN tests on four faces of Fe and Ni, work functions were 0.25 to 1.0 eV too low, and Fe's mean surface energy matched measurement; other magnets' are untested."}, "notes": ["The slab was started in the crystal's magnetic order, and no other was tried at the face.", "The surface stress is rough: in our test on one face of a metal, it went from 0.8 to 1.9 N/m with the mesh and the thickness.", "The moments are sizes, for each element's outermost atoms, however deep those lie. Each is within a sphere whose radius is about 0.4 of its atom's shortest bond, so a change in that bond at the face changes the value by that alone.", "The cut leaves half of one plane on each side, and a face that ends in a whole plane can have very different values.", "The cut breaks 43.4 Ti–Ti (2.75 to 3.14 Å) and 28.9 Ti–B (2.47 to 2.48 Å) bonds per nm², for the two new faces together.", "The slab is bare and stoichiometric. A learned potential (PET-OMat) chose its cut and starting positions, from which r²SCAN relaxed it. A reconstruction may have been missed, and no other thickness was tried.", "The remaining notes are on the crystal's structure and ground state.", "r²SCAN can give a metal moments that are too large, or that the real one lacks, and can choose the wrong order."], "caution": "Some of these results are doubtful; see the notes after them.", "values": {"surface_energy_J_per_m2": 2.73, "work_function_eV": 3.2, "tensile_surface_stress_averaged_over_directions_N_per_m": 3.1, "outer_atoms_move_out_from_slab_middle_A": {"Ti": -0.05}, "moment_within_spheres_of_topmost_atoms_μB": {"Ti": 0.91}, "their_moment_within_spheres_in_the_crystal_μB": {"Ti": 0.87}}, "structure": {"cell": {"a": 6.048, "c": 3.235}, "sites": [["Ti", "2a", 0, 0, 0], ["Ti", "4h", 0.1791, 0.6791, 0.5], ["B", "4g", 0.3968, 0.8968, 0]], "relaxed_in": "r²SCAN", "starting_structure": "a calculated one from the Open Quantum Materials Database", "slab": {"atoms": 60, "thickness_A": 12.8, "surface_cell": {"a": 6.47, "b": 8.55, "gamma": 90.0}}}, "ground_state": {"method": "r²SCAN", "program": "dft", "energy_above_hull_meV_per_atom": 77, "magnetic_order": "antiferromagnetic"}, "notes_on_the_results": {"notes": ["Those differ slightly, which adds to the error of any difference between the runs, and can by itself fail a check.", "Another cut of this face gives 2.87 J/m², as the mean of its two sides."]}, "run_times": {"this_property": ["The learned potential PET-OMat, first guess at the structure, which DFT may not use (20 atoms): 8 s on 4 vCPUs (Intel Xeon).", "The learned potential PET-OMat, screening and relaxations of candidate slabs, 5 runs: from 30 s (at most 96 atoms, 1 face) to 2.9 min (at most 96 atoms, 8 faces) on 16 vCPUs, summing to 7.2 min.", "r²SCAN relaxation in a fixed cell, 4 runs (spin-polarised, cell with vacuum, 5 steps): from 77 s (40 atoms, 36 k-points) to 3.3 min (60 atoms, 30 k-points) on 16 vCPUs, summing to 8.5 min.", "r²SCAN single point, 7 runs (spin-polarised): from 25 s (20 atoms, 891 k-points) to 2.6 min (60 atoms, 63 k-points, cell with vacuum) on 16 vCPUs, summing to 9.3 min.", "r²SCAN relaxation in a fixed cell (40 atoms, 36 k-points, spin-polarised, cell with vacuum, 5 steps): 8.3 min on 16 vCPUs (AMD EPYC).", "Together these used 8.9 vCPU-hours.", "These runs were for 4 cuts of its faces together."]}}